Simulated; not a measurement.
{"formula": "SrBiO2Cl", "space_group": "Cmcm", "property": "orbital make-up of the electronic states", "method": {"name": "r²SCAN, with Löwdin's projections of the states", "program": "our DFT code", "known_error": "In our tests on 61 crystals, our DFT code and VASP agreed within 0.05 eV on a centre and 1 point on a share nine times in ten, but another choice of orbitals often changes a share by 10 to 60% of itself, and typically moves a centre by 0.1 eV, or by 0.3 for an early metal's d and 0.7 for a metal's p."}, "notes": ["Our DFT code projects the states on free atoms' orbitals, made orthogonal by Löwdin's method, and our own script averages over energy, so counts and shares are approximate.", "A shell's centre is the mean energy of the middle 80% of its filled states, over all its element's atoms, and its marks are the means around their 10% and 90% points. Its count includes its share of the bonds, so a formally empty shell has one too.", "What a shell has below the lowest energy that is counted, as in the 2s bands of N, O and F, is left out, so its count can be short.", "Energies are from the valence-band top, and states are counted down to −12 eV, or −17 for Bi 6s. A shell may have gaps between its marks, so its centre is a mean and needn't be a level. Weight in a distant band can pull a mark far out, and the centre too.", "The shares of the highest filled and the lowest empty state are means over any states that are degenerate with them. Those within 0.3 eV can differ, since a flatter band nearby can outweigh that state.", "The rest of the states lies in shells that aren't named, such as most elements' outer s, or in no orbital, as between the atoms. Most metals' empty p shells aren't projected on, so their neighbours' counts and shares take in part of that weight.", "The empty d shell of Sr is projected on for the shares, and not for the counts.", "The d shell of Sr is wide enough to take in part of the neighbours' states, so its weight in the filled states can be too high.", "These states are calculated without spin–orbit coupling, which would split Bi 6p.", "The remaining notes are on the crystal's structure and ground state.", "With spin–orbit coupling a gap in r²SCAN is usually too narrow, so it needn't be nearer the real one than the gap without."], "values": {"filled_shells": {"Bi 6s": {"electrons_per_atom": 1.6, "centre_eV": -8.08, "lower_mark_eV": -9.8, "upper_mark_eV": -1.1}, "Bi 6p": {"electrons_per_atom": 1.5, "centre_eV": -3.0, "lower_mark_eV": -4.2, "upper_mark_eV": -0.7}, "O 2p": {"electrons_per_atom": 5.1, "centre_eV": -1.93, "lower_mark_eV": -4.4, "upper_mark_eV": -0.6}, "Cl 3p": {"electrons_per_atom": 5.7, "centre_eV": -2.25, "lower_mark_eV": -3.3, "upper_mark_eV": -1.5}}, "shares_within_0.3_eV_of_the_valence_band_top_percent": {"O 2p": 62, "Bi 6s": 13, "Bi 6p": 12, "Cl 3p": 7, "Sr 4d": 2, "the rest": 3}, "shares_within_0.3_eV_of_the_conduction_band_bottom_percent": {"Bi 6p": 50, "Sr 4d": 12, "O 2p": 6, "Bi 6s": 3, "Cl 3p": 3, "the rest": 26}, "shares_of_the_highest_filled_state_percent": {"O 2p": 65, "Bi 6s": 14, "Bi 6p": 10, "Cl 3p": 6, "Sr 4d": 1, "the rest": 3}, "shares_of_the_lowest_empty_state_percent": {"Bi 6p": 42, "Sr 4d": 16, "O 2p": 7, "Bi 6s": 5, "the rest": 31}}, "structure": {"cell": {"a": 5.734, "b": 12.461, "c": 5.612}, "sites": [["Sr", "4c", 0, 0.1096, 0.25], ["Bi", "4c", 0, 0.4182, 0.25], ["O", "8e", 0.267, 0, 0], ["Cl", "4c", 0, 0.7556, 0.25]], "relaxed_in": "r²SCAN", "starting_structure": "a calculated one from the Materials Project"}, "ground_state": {"method": "r²SCAN", "program": "our DFT code", "energy_above_hull_meV_per_atom": 0, "magnetic_order": "none"}, "notes_on_the_results": {"notes": ["The remaining notes are on the crystal's structure and ground state.", "Without spin–orbit coupling, a wide gap in r²SCAN of an oxide of Bi is typically within about 10% of the measured edge of absorption."]}, "run_times": {"this_property": ["Our DFT code, r²SCAN single point with density of states, 2 runs (10 atoms, 5×5×5 k-mesh, 1,210-point k-mesh for the density of states): 18 to 20 s each on 16 vCPUs (AMD EPYC).", "Of these, the runs added for the analysis of the shells (methods run: r²SCAN) used 5.3 vCPU-minutes.", "Of these, the runs added for the analysis of the band edges (methods run: r²SCAN) used 4.8 vCPU-minutes.", "A calculation may also rest on runs that weren't added for it."]}}